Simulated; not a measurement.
{"formula": "Sc2Mo3O12", "space_group": "Pbcn", "property": "point defect", "of": {"defect": "interstitial H"}, "method": {"name": "DD-RSH-CAM supercell at one k-point, with the atoms held where r²SCAN left them after a search in PBEsol, and corrected for its size", "program": "VASP 6.6.1, with our DFT code for the band gap and the permittivities, and pydefect 0.10.1 for the correction", "known_error": "This sort of defect wasn't checked systematically, but donors' levels deeper than 0.1 eV were 0.4 eV from measured ones on average, and anion vacancies' 0.2 eV."}, "notes": ["Charges from +1 to −1 were calculated, in a supercell of 68 atoms whose images lie 9.6 Å apart. There, at one mean-value k-point, away from Γ, VASP relaxed eleven defect structures with PBEsol, and then, with r²SCAN, the best at each charge that the defect held. A relaxation stops, often at its first step in the second functional, once it is predicted to gain under 4 meV more in the first or 8 meV in the second, and that gain is counted. One that runs out of steps may have up to 50 meV left. The size correction (after Kumagai and Oba) uses a static permittivity of 8.4 to 9.1 by axis.", "VASP then ran DD-RSH-CAM on three of the defect's structures and on the perfect cell, with the atoms held. Those are the states that were stable in r²SCAN or might become so, and the hybrid hasn't tested any other charge. The valence-band top is the perfect cell's highest level, moved by r²SCAN's step from its k-point to the true top, and the gap of 7.4 eV is DD-RSH-CAM's by our DFT code. DD-RSH-CAM's share of exact exchange falls from 100% at short range to 31% at long range, which is the inverse of the crystal's electronic permittivity, and is half way between at 0.4 Å. Where a band edge is made of d levels whose shell isn't full, DD-RSH-CAM's gap can be far too wide: by 1 to 3 eV in the monoxides from MnO to NiO (Liu et al., 2020, J. Phys.: Condens. Matter 32, 015502). In our tests it is 0.7 eV too wide in TiO₂, whose shell is empty, and in LiCoO₂, whose cobalt has no moment, it is 6.5 eV where HSE06 gives 4.2.", "Only its likeliest places were calculated, so a lower one may have been missed. Only the nearest neighbours are listed, so longer bonds may be left out.", "The remaining notes are on the crystal's structure and ground state.", "In a wide-gap oxide of Ti, V, Nb, Ta, Mo or W, the gap in r²SCAN is typically 0 to 15% below the measured edge of absorption, by our tests."], "caution": "Some of these results are doubtful; see the notes after them.", "structure": {"cell": {"a": 13.296, "b": 9.591, "c": 9.686}, "sites": [["Sc", "8d", 0.119, 0.2492, 0.0349], ["Mo", "4c", 0, 0.9753, 0.25], ["Mo", "8d", 0.1447, 0.3968, 0.3804], ["O", "8d", 0.0275, 0.3231, 0.4225], ["O", "8d", 0.0592, 0.13, 0.8749], ["O", "8d", 0.0909, 0.0824, 0.1706], ["O", "8d", 0.1402, 0.4216, 0.9074], ["O", "8d", 0.1709, 0.3638, 0.2049], ["O", "8d", 0.2386, 0.3226, 0.4859]], "relaxed_in": "r²SCAN", "starting_structure": "a calculated one from the Materials Project"}, "values": {"host_band_gap_eV": 7.39, "stable_charges": [1, 0, -1], "transition_levels": [{"charges": "+1/0", "above_valence_band_eV": 5.22, "below_conduction_band_eV": 2.17}, {"charges": "0/-1", "above_valence_band_eV": 7.26, "below_conduction_band_eV": 0.13}]}, "ground_state": {"method": "r²SCAN", "program": "our DFT code", "energy_above_hull_meV_per_atom": 0, "magnetic_order": "none"}, "notes_on_the_results": {"notes": ["As the Fermi level rises through the gap, the defect's charge goes from +1 to 0, then −1. (+1/0) lies 5.22 eV above the valence-band top and 2.17 eV below the conduction-band bottom. (0/−1) lies 7.26 eV above the valence-band top and 0.13 eV below the conduction-band bottom.", "Counting from the valence-band top, the study from r²SCAN's energies, in HSE06's gap of 5.1 eV, has (+1/0) at 4.16 eV; (0/−1) at 4.84 eV. That puts (+1/0) 0.99 eV and (0/−1) 0.30 eV below HSE06's conduction-band bottom.", "At a charge of +1, it has 1 O at 0.96 Å. At a charge of 0, with one unpaired electron and 84% of the atoms' spin on one Mo, it has 1 O at 0.97 Å. At a charge of −1, it has 1 Mo at 1.71 Å, and one O atom has moved 0.9 Å away from it.", "At a charge of −1, DD-RSH-CAM leaves a force of 1.7 eV/Å, net of any in the perfect cell, on an atom, so that state might gain up to some tenths of an eV by relaxing.", "In the study in r²SCAN, the last electron at a charge of −1 is bound hardly more deeply, if at all, than one that traps itself in the perfect crystal, which gains 0.59 eV with its self-interaction avoided. So it may belong or pass to the host, and that charge may not be stable."]}, "run_times": {"this_property": ["Our DFT code, r²SCAN DFPT permittivity and Born charges with their ground state (68 atoms, 8 k-points, further k-points of its own for the field's response): 3.2 min on 16 vCPUs (Intel Xeon).", "Our DFT code, RPA@r²SCAN dielectric matrix at one q-point with its ground state (68 atoms, 1 k-point, 5,153 empty bands, 100 eV screening cutoff): 6.6 min on 16 vCPUs (AMD EPYC).", "Our DFT code, DD-RSH-CAM single point (68 atoms, 4 k-points): 3.0 min on 32 vCPUs (AMD EPYC).", "Our DFT code, DD-RSH-CAM's screened stand-in single point with band energies (68 atoms, 4 k-points, bands at 4 k-points): 14 min on 32 vCPUs (AMD EPYC).", "Our DFT code, r²SCAN single point (68 atoms, 8 k-points): 30 s on 4 vCPUs (Intel Xeon 6975P-C).", "Our DFT code, HSE06 single point with band energies (68 atoms, 4 k-points, bands at 4 k-points): 8.2 min on 32 vCPUs (AMD EPYC).", "Our DFT code, r²SCAN single point with band energies (68 atoms, 3×3×3 k-mesh, bands at 4 k-points): 43 s on 4 vCPUs (AMD EPYC 9R45).", "Our DFT code, r²SCAN DFPT Γ-point phonons, permittivity and Born charges with their ground state (68 atoms, 8 k-points, further k-points of its own for the field's response): 12 s on one H100 GPU.", "pydefect, finite-size charge corrections, 13 runs: 2 to 3 s each on 4 vCPUs (AMD EPYC), summing to 34 s.", "Its runs, timed or not, include those on the perfect crystal, and the semilocal search for the defect's structures."]}}